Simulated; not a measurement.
{"step": "Al(CH3)2* → Al(CH3)* + CH3*", "face": "RhAl(110)", "about": "Part of a network of reactions for the thermal atomic layer deposition of RhAl on itself. The slab was cut from the crystal at rev-vdW-DF2's lattice (a = 2.990 Å), and is 6.4 Å thick, with its lowest 50% of atoms held and Al and Rh outermost. In rev-vdW-DF2 it had the lowest surface energy of 8 endings of 5 low-index faces that aren't polar, each in its smallest cell, at chemical potentials midway between those of the film's equilibria with its two neighbouring solids. In rev-vdW-DF2's tests of this slab with Cl, CO and an adatom, a finer k-mesh than the energies' moved an energy of adsorption by up to 0.04 eV (2.3%), a wider cell (where the site was the same) by 0.009 eV (0.5%), and more held layers by 0.06 eV (3.7%), where the percentages are of those energies' mean size.", "method": "Plane-wave PAW DFT in our DFT code. rev-vdW-DF2 made the structures and vibrations, from starts that learned potentials proposed, and r²SCAN+rVV10, optB88-vdW and RPBE are single points on those structures. optB88-vdW is close kin to rev-vdW-DF2, so their agreement shows little, and RPBE has no dispersion, so it binds large fragments too weakly. A star marks what is adsorbed. Each fragment is alone in its cell on a clean face, where a film that grows is crowded and rough. Energies are electronic, with no zero-point energy unless they say so. The slab is Al32Rh32, with its lowest 32 atoms held, in a cell of 1.01 nm² by 25 Å, with a dipole correction. Its k-mesh is 2×2 shifted for structures and 3×3 for energies, which are extrapolated from a Gaussian smearing of 0.2 eV. Each energy had a search for lower electronic states. rev-vdW-DF2's also tested for a magnet, and the other methods have spin only where it found one. Wavenumbers are with the slab held still, so by the reduced mass the stretch of a bond to one of its atoms is too low, by up to about half where that atom is much the lighter. Reactants and products are each at their lowest found, and apart, from runs that aren't among those timed here. Atoms count as bonded within 1.22 times the sum of their covalent radii plus 0.1 Å, and hollows of different stacking aren't told apart.", "search": "The learned potential PET-MAD began 18 scans and 40 guesses with the bonds half made, and refined the lowest, which it also tried at 24 other places. Another learned potential climbed from 32 copies of the lowest tops. DFT tried 3 of the lowest paths, and a lower one may exist. Moves between sites and conformers are taken to be faster than the step. One calculator jumped between all these structures, which is the likely cause of any warning on its trajectory's energy.", "known_errors": ["Against 15 barriers of small molecules on Ru, Rh, Ir and NiAl, derived from measurements (three are those of functionals that match molecular beams, one of them RPBE), the mean absolute error was 0.41 eV (46% of the mean size) in rev-vdW-DF2, 0.50 (55%) in r²SCAN+rVV10, 0.35 (39%) in optB88-vdW and 0.16 (18%) in RPBE. On average rev-vdW-DF2 put the 7 from the gas 0.56 eV (77%) too low, the 5 splittings on the surface 0.29 eV (31%) too low and the 3 recombinations 0.28 eV (22%) too high. In rev-vdW-DF2, 29 differences between them of over 0.2 eV (0.87 on average) were 58% off, and 86% had the right sign. So rev-vdW-DF2 missed our pass mark (0.2 eV and 25%, with differences under 50% off and 85% right in sign). RPBE met it. Trends between faces are barely tested. No measured case had a halogen, a precursor or a large ligand, or was on Mo or a silicide.", "In all 26 whole reactions that were checked against tabulated enthalpies (of metal halides, carbonyls and RuO₄), all four methods put the way from the gaseous precursor to the film too far uphill, by a mean 1.6 to 1.9 eV a molecule (47% to 57% of the mean size). Their spread doesn't show this error, and how it's shared among the steps is unknown.", "A random 162 steps were searched again on PET-MAD alone, about three times as hard and from another seed. In rev-vdW-DF2 its top was over 0.1 eV lower (about 14% of a typical barrier) in 24, and that much higher in 11. Only 10 of the lower ones were converged saddles that lead to the products, and those were at most 0.5 eV lower.", "As a test of the program alone, VASP made r²SCAN+rVV10 single points on the same structures for 1099 steps of smaller fragments without spin. Its barriers differed from our DFT code's by a mean 0.004 eV (0.6% of their mean size), and by at most 0.03."], "outcome": "The top is a saddle that was converged on DFT's forces, with a negative curvature along its mode. DFT relaxations from its two sides gave the structures before and after it. Those could stop at 0.05 eV/Å, so either may be a shelf and no true minimum.", "top_above_the_reactants_eV": {"r²SCAN+rVV10": 0.29, "optB88-vdW": 0.2}, "reaction_energy_eV": {"rev-vdW-DF2": -0.3, "r²SCAN+rVV10": -0.35, "RPBE": -0.24, "signs": "agree"}, "rates": {"about": "By transition-state theory, at kT/h over the highest in free energy of the top and the two sides, with no tunnelling, diffusion or count of equivalent paths. Where two fragments meet, a constant is per site, and is to be multiplied by both coverages. The adsorbate's atoms vibrate harmonically on a rigid slab, with imaginary modes and those under 50 cm⁻¹ raised to that, which understates the entropy of what is loosely bound.", "°C": [200, 300, 400], "forward": {"rev-vdW-DF2_zero_point_change_to_the_top_eV": -0.03, "rev-vdW-DF2_prefactor_over_the_top_at_300_°C_per_s": "4.3e+12", "log10_rate_constant_per_s": {"rev-vdW-DF2": [10.3, 10.7, 11.0], "r²SCAN+rVV10": [9.8, 10.4, 10.7], "optB88-vdW": [10.9, 11.2, 11.4], "RPBE": [10.3, 10.7, 11.0], "range": [1.1, 0.8, 0.7], "range_without_RPBE": [1.1, 0.8, 0.7]}}, "backward": {"rev-vdW-DF2_zero_point_change_to_the_top_eV": 0.0, "rev-vdW-DF2_prefactor_over_the_top_at_300_°C_per_s": "5.6e+12", "log10_rate_constant_per_s": {"rev-vdW-DF2": [6.9, 7.9, 8.7], "r²SCAN+rVV10": [5.9, 7.1, 8.0], "optB88-vdW": [7.9, 8.8, 9.4], "RPBE": [7.4, 8.4, 9.0], "range": [2.0, 1.7, 1.4], "range_without_RPBE": [2.0, 1.7, 1.4]}}}, "in_rev-vdW-DF2": {"apart": {"Al(CH3)2*": "Al to 2 Al and 2 Rh; C to 1 Rh", "Al(CH3)*": "Al to 2 Al and 2 Rh", "CH3*": "C to 1 Al and 2 Rh"}, "along_the_path": {"before": {"eV_against_the_top_on_the_structures_mesh": -0.22, "parting_Al1–C2_Å": 1.99, "bonded": "Al to 2 Al and 2 Rh"}, "top": {"eV_against_the_top_on_the_structures_mesh": 0.0, "parting_Al1–C2_Å": 2.7, "bonded": "Al to 2 Al and 2 Rh; C to 1 Al"}, "after": {"eV_against_the_top_on_the_structures_mesh": -0.39, "parting_Al1–C2_Å": 3.65, "bonded": "Al to 2 Al and 2 Rh; C to 1 Al and 2 Rh"}}, "at_the_top": {"bonds_to_the_slab_Å": {"Al1–Rh(s)": [2.48, 2.48], "Al1–Al(s)": [2.7, 2.95], "C2–Al(s)": [2.1]}, "own_bonds_Å": {"C2–H3": 1.11, "C2–H4": 1.1, "C2–H5": 1.1, "Al1–C6": 1.96, "C6–H7": 1.1, "C6–H8": 1.1, "C6–H9": 1.1}, "bader_charge_e": 0.43, "bader_charges_e": {"Al1": 1.85, "C2": -0.7, "H3": -0.03, "H4": 0.01, "H5": 0.01, "C6": -0.73, "H7": 0.01, "H8": 0.01, "H9": 0.01}, "work_function_eV": {"clean": 5.05, "with_it": 4.7}, "d_band_centre_of_the_bonded_atoms_when_clean_eV": -1.61, "largest_move_of_a_slab_atom_Å": 0.22, "wavenumbers_cm-1": "120i 49i 74 93 128 134 152 177 248 383 554 590 624 635 658 1172 1188 1354 1379 1395 1398 2864 2923 2927 2966 3004 3013", "structure_Å": "Al1 0.00 0.00 1.86; C2 -2.19 1.54 2.22; H3 -1.61 1.08 3.05; H4 -3.22 1.19 2.39; H5 -2.15 2.62 2.42; C6 0.44 -0.30 3.75; H7 -0.37 -0.82 4.28; H8 0.65 0.64 4.27; H9 1.34 -0.93 3.80; Al(s) 1.83 -1.29 -0.06; Al(s) -1.73 1.23 0.20; Rh(s) 0.92 1.16 -0.14; Rh(s) -0.78 -1.25 -0.14"}}, "run_times": ["a search for a fragment's poses with the learned potential PET-MAD (73 atoms): 666 s on 16 vCPUs (Intel Xeon).", "a search for a step's saddles with the learned potential PET-MAD (73 atoms): 592 s on 16 vCPUs (Intel Xeon).", "rev-vdW-DF2 search for a saddle and its ends in our DFT code, with the learned potential PET-MAD choosing the steps, 2 runs (73 atoms): 315 to 493 s each on 16 vCPUs (AMD EPYC).", "rev-vdW-DF2 relaxation of a slab in our DFT code (64 atoms): 21 s on 16 vCPUs (AMD EPYC).", "rev-vdW-DF2 single point on a slab in our DFT code, with a search for lower electronic states, 3 runs (64 to 73 atoms): 12 to 402 s each on 16 vCPUs (AMD EPYC, Intel Xeon).", "r²SCAN+rVV10 single point on a slab in our DFT code, with a search for lower electronic states, 2 runs (64 to 73 atoms): 72 to 84 s each on 16 vCPUs (AMD EPYC).", "optB88-vdW single point on a slab in our DFT code, with a search for lower electronic states, 2 runs (64 to 73 atoms): 21 to 38 s each on 16 vCPUs (AMD EPYC).", "RPBE single point on a slab in our DFT code, with a search for lower electronic states, 2 runs (64 to 73 atoms): 18 to 27 s each on 16 vCPUs (AMD EPYC).", "searches for saddles and their ends with a learned potential, and not DFT (73 atoms): 18 s on one shared H100.", "rev-vdW-DF2 force constants of an adsorbate by finite differences in our DFT code, 2 runs (73 atoms): 256 to 348 s each on 16 vCPUs (AMD EPYC)."]}